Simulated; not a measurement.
{"film": "amorphous InGaZnO₄", "defect": "one H in an oxygen vacancy", "method": "Plane-wave PAW DFT in VASP 6.6.1, with the potentials In_d, Ga_d_GW, Zn, O and H, at 450 eV, in a periodic amorphous cell of about 72 metal atoms, made self-consistent at the one k-point (¼, ¼, ¼). Each run begins with a rough one in PBEsol, which in a charged cell gives a BRMIX warning, as it starts from neutral atoms. Every run is a single point at a structure that r²SCAN relaxed in our DFT code, in a cell that a learned potential had quenched. A defect's structure is a minimum from a search about one site. It needn't be the lowest there, nor its charge the stable one. The cell has one defect for about 100 O, and a uniform background cancels any charge. Its O are matched to the perfect film's by the least movement, which also names any vacant site, and a distance from the defect is from the nearest of that site and its H. r²SCAN and LAK are meta-GGAs, and HSE06 is a screened hybrid. A quadrupole coupling, as NMR sees it, is C_Q = eQV_zz/h, where V_zz is the largest principal value in size of the electric field gradient at the nucleus, with the atoms at rest and no spin. η is that tensor's asymmetry, from 0 to 1, and near 1 the sign of C_Q means little. Q is 2.85783 for ²H, −25.58 for ¹⁷O, 772 for ¹¹⁵In, 107 for ⁷¹Ga and 122 for ⁶⁷Zn, in mb (Pyykkö, Mol. Phys. 116, 1328, 2018), the last good to 8%. The cores are frozen, so their polarisation is left out. The atoms described are any H, any hydroxyl's O, the nearest metal to any H on metal and, where electrons are trapped, the nearby metal or pair of metals whose spheres gain most s electrons in r²SCAN. Beside an H, those must also match the metals that hold the electrons in our DFT code. If that leaves no O or no metal, the most changed one is added, which is that within 4 Å whose 1s level the defect moves most, up or down. In, Ga and Zn count as bonded to O within 2.65, 2.35 and 2.5 Å, and to H within 2.45, 2.2 and 2.25, and H to O within 1.3.", "film's_making": "The film is modelled by 8 cubic, periodic and stoichiometric cells of 168 atoms, with no surface and no hydrogen of their own. A learned potential cooled each from a melt, at 10 K/ps from 1,900 to 700 K, at no pressure. r²SCAN relaxed the cells to zero pressure, though a cube keeps a shear stress of about 1 GPa, and aged them: it put a vacancy (neutral, and +2) or a proton at each O, or a hydride beside each metal atom, relaxed, undid that and relaxed again, and kept any form that was over 0.04 eV lower with no O–O or metal–metal bond. A wider search can still find lower ones. A sputtered or ALD film isn't made so, and its structure may differ.", "known_errors": "Against PySCF's r²SCAN with all electrons in 11 small molecules, the gradients at In, Ga and Zn were on average 10 to 12% too small with the usual potentials, and 2 to 4% with semicore ones, which free the next s and p shells. With either they were about 4% too small at O, and 3% too large at H. In four cells of amorphous InGaZnO₄, semicore potentials raised In's by 10%, Ga's by 9% and Zn's by 4%. No value here is corrected for that. In five defects' cells with the usual potentials, a cutoff of 600 eV or four k-points moved an element's in r²SCAN by under 1% on average. No larger cell was tried, and no second code has repeated a film.", "lab_check": "Against seven measured couplings of Zn, Ga and O in crystalline oxides and hydroxides, r²SCAN's median miss was 20%, which misses our bar of 15%, LAK's 20% and HSE06's 18%. r²SCAN's were 20 to 26% too small at three Ga, 43% at the one Zn, and up to 17% too large at three O. With semicore potentials, which we tried afterwards, its median miss was 18%. We found none at In or H, or in a film.", "series": "Quadrupole couplings: single H atoms in oxygen vacancies in amorphous InGaZnO₄", "cell": {"name": "cell 8, site 121", "atoms_with_no_defect": "In24 Ga24 Zn24 O96", "side_Å": 12.92, "film's_density_g/cm³": 5.84}, "charge": "+1", "hydrogen_is": "H on metal", "metals_about_the_vacant_site_in_the_perfect_film": "GaZn2", "atoms_within_4_Å_of_the_defect_or_described_below,_by_their_numbers_in_this_cell,_xyz_in_Å": "the vacant site: 0.06 0.05 -0.44; H 167: 0.00 0.00 0.00; Ga 27: 1.54 0.09 0.41; Zn 63: -0.96 -0.84 -2.13; Zn 70: -1.59 1.62 -0.04; O 75: -2.04 0.83 -1.74; O 139: 2.60 0.33 -1.08; O 94: 1.56 1.68 1.44; O 84: -1.49 -2.21 -0.83; O 121: 0.79 -1.46 -2.89; O 85: 2.29 -1.31 1.36; O 95: -3.02 0.13 0.59; O 73: -1.47 1.97 1.87; Ga 29: 2.21 -0.42 -2.76; Zn 66: 0.19 1.44 2.91; Ga 25: -2.84 -1.66 0.24; Zn 57: 1.24 -1.53 2.99; O 76: 1.70 3.13 -1.81; O 97: -0.61 1.30 -4.06; Zn 52: -2.93 0.74 2.49; O 123: -1.14 3.76 -0.15; Ga 44: 3.17 2.04 -1.84; O 148: 0.16 -0.19 3.99", "nuclei": [{"nucleus": "²H of atom 167", "is": "an H on metal", "neighbours_(and_how_many_O_each_metal_has)": "Ga at 1.60 Å (3 O); nearest O at 2.71 and 2.79 Å", "C_Q_MHz": {"r²SCAN": 0.068, "LAK": 0.071, "HSE06": 0.069}, "η": {"r²SCAN": 0.08, "LAK": 0.08, "HSE06": 0.08}}, {"nucleus": "¹⁷O of atom 75", "is": "the most changed O within 4 Å", "neighbours_(and_how_many_O_each_metal_has)": "Zn at 1.92 Å (4 O), Zn at 2.03 Å (4 O), In at 2.17 Å (6 O), In at 2.23 Å (6 O)", "from_the_defect_Å": 2.58, "in_the_perfect_film": "Zn at 1.96 Å (4 O), In at 2.10 Å (6 O), In at 2.11 Å (6 O), Zn at 2.25 Å (5 O)", "moved_from_there_Å": 0.17, "in_the_perfect_film_in_r²SCAN": {"C_Q_MHz": 1.29, "η": 0.3}, "C_Q_MHz": {"r²SCAN": 2.31, "LAK": 2.32, "HSE06": 2.23}, "η": {"r²SCAN": 0.25, "LAK": 0.22, "HSE06": 0.25}}, {"nucleus": "⁷¹Ga of atom 27", "is": "the nearest metal to an H on metal", "neighbours": "O at 1.85, 1.85 and 1.90 Å; H at 1.60 Å; nearest metal Zn at 3.05 Å", "from_the_defect_Å": 1.6, "in_the_perfect_film": "O at 1.80, 1.85, 1.87 and 1.88 Å; nearest metal Zn at 3.07 Å", "moved_from_there_Å": 0.11, "in_the_perfect_film_in_r²SCAN": {"C_Q_MHz": -15.5, "η": 0.15}, "C_Q_MHz": {"r²SCAN": -12.7, "LAK": -12.7, "HSE06": -13.1}, "η": {"r²SCAN": 0.58, "LAK": 0.58, "HSE06": 0.58}}], "other_atoms_within_4_Å": {"columns": "the atom (and its neighbours), its distance from the defect in Å, C_Q in MHz in the perfect film in r²SCAN, the same here in r²SCAN, LAK and HSE06, and η here in r²SCAN", "rows": ["Zn 63 (4 O, was 5 O) 2.16 -16.8 14.0 14.4 14.3 0.39", "Zn 70 (4 O) 2.27 28.0 40.4 41.1 40.7 0.91", "O 139 (Ga3) 2.63 3.20 3.84 3.59 4.01 0.53", "O 94 (InGaZn) 2.71 3.36 2.29 2.11 2.43 0.66", "O 84 (InGaZn) 2.77 5.44 5.23 4.77 5.48 0.31", "O 121 (GaZn2, was InGaZn2) 2.96 -3.30 3.65 3.39 3.79 0.90", "O 85 (InGaZn2) 2.97 -2.85 -2.91 -2.72 -3.06 0.48", "O 95 (InGaZn2) 3.08 3.13 3.80 3.63 3.92 0.48", "O 73 (GaZn3) 3.09 -2.62 -2.40 -2.27 -2.50 0.49", "Ga 29 (4 O) 3.20 -27.6 -27.2 -27.2 -28.5 0.17", "Zn 66 (4 O) 3.25 16.7 17.4 17.7 17.7 0.08", "Ga 25 (4 O) 3.30 22.6 24.0 23.9 25.0 0.20", "Zn 57 (4 O) 3.58 32.9 31.4 31.9 31.6 0.26", "O 76 (In2Ga) 3.75 4.86 4.43 4.08 4.69 0.41", "O 97 (In2Ga) 3.88 -5.01 -4.91 -4.62 -5.11 0.70", "Zn 52 (4 O) 3.91 -15.2 16.2 16.5 17.0 0.88", "O 123 (InGa2Zn, was InGa2) 3.91 -4.28 -3.22 -3.09 -3.31 0.25", "Ga 44 (5 O) 3.94 29.0 25.7 25.9 26.5 0.53", "O 148 (InZn3) 4.00 -2.48 -2.54 -2.46 -2.62 0.35"]}, "run_times": ["r²SCAN ground state, with core levels and field gradients, in VASP, 2 runs (168 atoms): 492 to 545 s each on 16 vCPUs (AMD EPYC, Intel Xeon).", "LAK ground state, with core levels and field gradients, in VASP (168 atoms): 606 s on 16 vCPUs (AMD EPYC).", "HSE06 ground state, with core levels and field gradients, in VASP (168 atoms): 3,838 s on 16 vCPUs (AMD EPYC)."]}